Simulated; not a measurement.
{"formula": "ZnMnSnO4", "space_group": "P4_122", "property": "effective masses", "method": {"name": "r²SCAN+U without spin–orbit coupling or phonons, as the bare bands' conductivity masses, averaged over each edge's carriers at 300 K", "program": "The DFT code and BoltzTraP2 26.3.1"}, "notes": ["A carrier's mass is the harmonic mean over directions.", "The distance to the next band is the least at one k-point, among the states within 0.1 eV of the edge.", "The moments are held in their order, which a real crystal may have lost at 300 K. Another order, even of nearly the same energy, can halve or double a heavy mass.", "These masses can depend strongly on the U, and with the same U two codes differed by a quarter in one of our tests. Real carriers in such a crystal may hop as small polarons, which are left out.", "The remaining notes are on the crystal's structure and ground state.", "In our tests on oxides of divalent Mn or Ni, the gap in r²SCAN with a U was mostly too narrow, by up to 1.8 eV.", "r²SCAN+U can choose the wrong magnetic order, or give one to a crystal that really has none."], "caution": "Some of these results are doubtful; see the notes after them.", "values": {"electron_mass_mₑ": 0.29, "electron_density_of_states_mass_mₑ": 0.28, "effective_density_of_conduction_states_at_300_K_per_cm3": 3.7e+18, "conduction_bottom_at": "Γ", "distance_to_the_next_conduction_band_of_its_spin_eV": 2.48, "hole_mass_mₑ": 6.6, "hole_masses_by_direction_mₑ": {"in the ab plane": 8.0, "along c": 4.9}, "hole_density_of_states_mass_mₑ": 11, "effective_density_of_valence_states_at_300_K_per_cm3": 8.7e+20, "valence_top_at": "Γ", "distance_to_the_next_valence_band_of_its_spin_eV": 0.0}, "structure": {"cell": {"a": 6.229, "c": 8.743}, "sites": [["Zn", "4a", 0, 0.2292, 0], ["Mn", "4c", 0.2506, 0.2506, 0.375], ["Sn", "4b", 0.5, 0.2383, 0], ["O", "8d", 0.0204, 0.2562, 0.7585], ["O", "8d", 0.259, 0.4763, 0.987]], "relaxed_in": "r²SCAN+U (U = 1.7 eV on Mn)", "starting_structure": "a calculated one from the Open Quantum Materials Database"}, "ground_state": {"method": "r²SCAN+U", "program": "dft", "energy_above_hull_meV_per_atom": 0, "magnetic_order": "antiferromagnetic"}, "notes_on_the_results": {"on_the_method": {"known_error": "We have no test on magnets or on bands as narrow as its holes', whose masses depend strongly on the functional and the U, and whose real carriers often hop as small polarons."}}, "run_times": {"this_property": ["r²SCAN+U single point with band energies, 6 runs (28 atoms, 108 k-points, spin-polarised): from 40 s (bands at 36 k-points) to 3.1 min (bands at 320 k-points) on 16 vCPUs (AMD EPYC), summing to 13 min.", "BoltzTraP2, band interpolation and Boltzmann transport (28 atoms, 12 bands, 581 irreducible k-points): 13 s on 4 vCPUs (AMD EPYC).", "Together these used 3.4 vCPU-hours."]}}